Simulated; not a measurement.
{"formula": "Nb4Co5As5", "space_group": "I-4", "property": "electronic permittivity and Born charges", "method": {"name": "HSE06 perturbation theory, with the ions held, on the structure from r²SCAN", "program": "dft", "known_error": "In our tests of HSE06 on 19 crystals without moments, the electronic permittivity was typically 2% from the measured one, and at worst 35% too low."}, "notes": ["The indices and the reflectance, at normal incidence, hold well below the gap and above the vibrations, and the polarisability is by Clausius and Mossotti's relation. A single permittivity is a mean over directions, and the single index and the reflectance follow from the mean electronic permittivity. The principal indices are listed lowest first, and the birefringence is their spread.", "Tensors have x along a and y in the plane of a and b, and a Born tensor is that of the atom at its site's listed position, with a row for each direction of the field. An element's sites are numbered in the structure's order.", "The structure's stability wasn't tested in HSE06.", "The remaining notes are on the crystal's structure and ground state.", "The gap in r²SCAN is typically 20 to 30% too narrow, by our tests."], "caution": "Some of these results are doubtful; see the notes after them.", "structure": {"cell": {"a": 8.86, "c": 5.655}, "sites": [["Nb", "8g", 0.098, 0.2004, 0.2522], ["Co", "2a", 0, 0, 0], ["Co", "8g", 0.106, 0.7093, 0.4871], ["As", "2c", 0, 0.5, 0.25], ["As", "8g", 0.0944, 0.2127, 0.7516]], "relaxed_in": "r²SCAN", "starting_structure": "a calculated one from the Open Quantum Materials Database"}, "values": {"electronic_permittivity": 17.5, "refractive_index": 4.19, "principal_refractive_indices": [4.186, 4.186, 4.195], "birefringence": 0.008, "reflectance_below_the_gap": 0.378, "electronic_polarisability_Å3_per_formula_unit": 44.9, "electronic_permittivity_tensor": [[17.5, 0, 0], [0, 17.5, 0], [0, 0, 17.6]], "born_charges_e": [{"site": "Nb", "mean": 4.16, "tensor": [[4.22, 0.1, -0.47], [0.19, 4.16, -0.26], [0.24, -0.1, 4.1]]}, {"site": "Co1", "mean": -5.3, "tensor": [[-5.12, -0.63, 0], [0.63, -5.12, 0], [0, 0, -5.65]]}, {"site": "Co2", "mean": -4.83, "tensor": [[-5.21, 0.7, -0.57], [0.25, -4.55, -1.06], [-0.03, -0.54, -4.75]]}, {"site": "As1", "mean": 1.2, "tensor": [[1.0, -0.01, 0], [0.01, 1.0, 0], [0, 0, 1.59]]}, {"site": "As2", "mean": 1.7, "tensor": [[1.63, -0.1, 0.09], [-0.07, 1.8, 0.1], [0.09, 0.08, 1.66]]}]}, "ground_state": {"method": "r²SCAN", "program": "dft", "energy_above_hull_meV_per_atom": 0, "magnetic_order": "none"}, "notes_on_the_results": {"notes": ["Where the gap without exact exchange is narrow or closed, as it is here, HSE06's electronic permittivity can be far off."]}, "run_times": {"this_property": ["HSE06 single point (14 atoms, 32 k-points): 24 s on 16 vCPUs (AMD EPYC).", "HSE06 DFPT permittivity and Born charges with their ground state (14 atoms, 32 k-points, further k-points of its own for the field's response): 4.8 min on 16 vCPUs (Intel Xeon).", "Together these used 83 vCPU-minutes."]}}